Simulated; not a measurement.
{"formula": "Sc2Ti2CSb2", "space_group": "I4/mmm", "property": "magnetic moments under pressure", "method": {"name": "r²SCAN, from cells of slightly less and more volume with the shape and atoms relaxed, at 0 K", "program": "dft", "known_error": "In our tests of r²SCAN on three strongly magnetic metals, the net moment's fall with pressure was within 12% of the measured one in two of them, but three times too small in YFe₂, and in 29 crystals whose d ln m/d ln V was 1 or more, another meta-GGA found no magnetic order in half, and typically differed by a factor of two in the rest."}, "notes": ["The values leave out spin–orbit coupling."], "caution": "The crystal's structure or ground state is in some doubt; see the notes after the results.", "structure": {"cell": {"a": 4.225, "c": 14.705}, "sites": [["Sc", "4e", 0, 0, 0.1567], ["Ti", "4c", 0, 0.5, 0], ["C", "2a", 0, 0, 0], ["Sb", "4e", 0, 0, 0.3586]], "relaxed_in": "r²SCAN", "starting_structure": "a calculated one from the Alexandria database"}, "values": {"log_moment_slope_with_log_volume": 9.99, "hydrostatic_bulk_modulus_GPa": 92.9}, "ground_state": {"method": "r²SCAN", "program": "dft", "energy_above_hull_meV_per_atom": 52, "magnetic_order": "antiferromagnetic"}, "notes_on_the_results": {"notes": ["With 2% less and more volume (steps of 0.02 in ln V), and the shape and atoms relaxed, in the same magnetic order, the pressure changes by +1.96 and −1.75 GPa, which is a bulk modulus of 92.9 GPa. Each 1% of volume changes a by 0.36% and c by 0.28%.", "The integral of the spin density's size, which is 0.18 μB per atom, changes by −20.02% when squeezed and by +19.95% when stretched, so d ln m/d ln V is 9.99.", "The remaining notes are on the crystal's structure and ground state.", "Only some starts reach its moments, and DFT often gives such a metal moments that the real one lacks, so this one's may not be real."]}, "run_times": {"this_property": ["r²SCAN relaxation in a fixed cell, 8 runs (14 atoms, 420 k-points, spin-polarised): from 40 s (2 steps) to 75 s (4 steps) on 16 vCPUs (AMD EPYC), summing to 8.1 min."]}}